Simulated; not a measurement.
{"material": "amorphous SiO₂/largely crystalline HfO₂ with an oxide layer of 50% Ba and 50% Dy", "family": "dipole layers between amorphous silica and largely crystalline hafnia", "design": {"dopant": "Dy", "codopant": "Ba", "share": 50}, "added_cations_1e14_per_cm2": {"Ba": 3.63, "Dy": 3.63}, "method": "Learned potentials made this structure. NEP89 quenched the two films, and PET-MAD relaxed them, and then, with every mass set to 25 u, melted the middle of the stack at 5000 K, held it at 3200 K for 4.5 ps, cooled it to 1400 K in 9 ps and then to 100 K, and relaxed it. r²SCAN in our DFT code at 500 eV (PAW, Γ point, dipole correction) then relaxed it for up to 12 steps, towards 0.12 eV/Å. Atoms tagged 0 stayed where the potentials put them, and those tagged 2 moved as one body. The undoped stacks' and crystalline oxides' values were calculated beforehand in our DFT code, with the same PAW files. A threshold shift is the vacuum step of a blank, which is the same stack with a layer of HfO₂, less this stack's. The learned potential is poor for open 4f shells, so it melted Y in place of Dy, and only the DFT relaxation tells the two apart. There Dy is trivalent, with its 4f electrons held in the core, so their levels are left out of the gap.", "check_against_measurements": "This method missed its check: for six elements, differences between mean shifts were 0.32 V off, where 0.25 was allowed and predicting no change gives 0.44. That supports a large change's direction, and not its size. The other quantities are unchecked. No measured shift was compared for Ba. Measured with Dy alone, in other stacks: about −0.25 V from a 1 nm cap, of which an unknown share reached the interface (Van Elshocht et al., Journal of Vacuum Science and Technology B 27, 209, 2009).", "limits": "There is no silicon channel, gate metal or fixed charge, and the layer was put at the interface by hand. The potentials have no explicit long-range electrostatics. PET-MAD's energies favour large dipoles more than r²SCAN's do, so it probably exaggerates differences between layers. The slab's free faces can set its gap. The melt's height is fixed by an assumed volume for each oxide, which the added thickness mostly repeats.", "note": "This is one small glass. Its step scatters from glass to glass by 0.6 to 1.2 V, depending on the layer, so only the mean of many is a prediction. A state's shares are as our DFT code divides it among the atoms, and another division would give other shares.", "caution": "Some of these results are doubtful; see the notes after them.", "zero_of_the_shifts": "The blank only adds HfO₂ to HfO₂, which should shift nothing, yet its vacuum step lies 0.26 ± 0.05 V from that of the stack with no layer, for an unknown cause. So the zero of these shifts is unsure by about that much, and those from the blank were mostly more negative than the measured ones.", "threshold_shift_of_all_cells_V": {"mean": -0.98, "standard_error": 0.08, "cells": 128, "mean_from_the_stack_with_no_layer": -0.715}, "r2SCAN": {"vacuum_step_hafnia_less_silica_eV": 0.605, "slab_gap_eV": 3.64, "highest_filled_state_shares": {"O": 0.95, "Si": 0.0, "Hf": 0.05, "Ba": 0.0, "Dy": 0.0}, "lowest_empty_state_shares": {"O": 0.7, "Si": 0.22, "Hf": 0.01, "Ba": 0.05, "Dy": 0.02}, "threshold_shift_V": -2.227, "largest_force_left_eV_per_angstrom": 0.412, "dopants": {"Ba": {"effective_coordination_number": 3.93, "oxygen_bond_angstrom": 2.586, "share_of_its_oxygens_on_Si": 0.25, "share_of_its_oxygens_on_Hf": 0.75}, "Dy": {"effective_coordination_number": 5.01, "oxygen_bond_angstrom": 2.231, "share_of_its_oxygens_on_Si": 0.41, "share_of_its_oxygens_on_Hf": 0.59}}, "Si_O_Si_bridges": 44, "oxygens_on_one_Si": 8, "O_O_bonds": 0}, "structure_from_the_learned_potentials": {"cell_angstrom": [10.5, 10.5, 29.0], "elements": "O Si O Si O O O Si Si Si Si O O O O O O O Si O O O O O O O O Si Si O O O Si Si Si Si O O O O O Si O Si Si O O Si O O O Si Si Si O O Si O O O O O O O O O O Si Si O O Si O O O O Hf O Hf O Hf O O O O O O O Hf O O O O Hf O Hf Hf Hf Hf Hf O O O O O O O O Hf Hf O O O O O O O O Hf Hf O O Hf O Hf O O Hf O Hf O Hf O O Hf O Hf O Hf Hf O Hf O O O Ba Dy O Ba Ba O Dy Dy O O Dy O O O O Ba O", "tags": "111000110111011110001100110111010010110011110001111000000001000001000001122112111111121221121221221122221211112111222112122222222112112122121122111111111111111111", "positions_angstrom": [[10.42, 1.501, 11.914], [7.253, 3.903, 12.581], [6.33, 2.837, 9.424], [8.991, 2.382, 6.232], [5.299, 9.043, 7.131], [9.316, 6.219, 5.146], [5.376, 0.881, 12.486], [1.11, 8.852, 10.613], [4.609, 7.704, 7.714], [0.29, 4.524, 10.141], [5.913, 4.326, 10.009], [2.785, 0.679, 13.089], [9.418, 9.768, 7.493], [1.61, 10.236, 9.971], [7.077, 5.38, 9.597], [4.103, 9.56, 11.276], [4.43, 4.894, 9.546], [3.86, 3.095, 8.019], [1.38, 1.75, 6.591], [6.755, 5.609, 5.138], [10.021, 3.125, 9.889], [4.666, 7.81, 9.323], [10.026, 8.776, 5.145], [5.055, 3.831, 5.88], [8.115, 2.793, 11.778], [8.398, 1.107, 9.98], [8.08, 2.36, 7.586], [3.897, 8.012, 10.757], [0.688, 7.896, 13.531], [2.125, 7.191, 13.791], [10.437, 7.407, 7.344], [0.365, 4.779, 11.774], [5.292, 5.45, 5.812], [2.692, 6.386, 6.163], [2.617, 0.818, 9.32], [8.342, 5.941, 8.772], [4.525, 7.067, 11.868], [10.085, 6.704, 13.442], [0.071, 2.704, 6.504], [8.96, 0.892, 5.527], [1.832, 4.427, 9.57], [9.84, 5.154, 13.062], [9.788, 5.642, 9.498], [3.885, 0.606, 11.914], [9.948, 10.167, 5.995], [8.339, 5.241, 7.331], [8.464, 3.611, 5.313], [7.353, 1.694, 8.844], [10.24, 8.551, 9.796], [10.171, 4.064, 14.212], [5.921, 4.28, 11.647], [4.161, 2.634, 6.497], [5.199, 0.071, 7.646], [8.218, 5.172, 5.712], [0.951, 0.298, 5.993], [2.693, 2.35, 5.825], [10.4, 7.28, 5.713], [2.547, 5.174, 7.256], [3.906, 0.121, 8.624], [3.296, 1.544, 10.636], [8.208, 7.57, 8.612], [5.4, 6.366, 7.179], [3.919, 6.022, 5.129], [6.625, 0.3, 8.354], [1.715, 1.569, 8.154], [2.302, 7.753, 10.44], [4.995, 1.237, 6.52], [9.597, 8.398, 8.343], [3.162, 4.442, 8.584], [3.12, 7.67, 7.057], [1.366, 6.71, 5.311], [9.325, 2.106, 10.96], [2.44, 3.978, 19.634], [1.806, 9.798, 23.867], [1.807, 6.3, 23.871], [0.12, 8.312, 18.288], [4.188, 4.804, 19.684], [1.804, 2.798, 23.868], [6.777, 9.833, 17.363], [8.252, 8.859, 16.393], [4.333, 0.834, 19.746], [5.194, 2.818, 20.018], [4.971, 4.384, 17.838], [0.042, 6.234, 20.22], [8.22, 9.835, 19.152], [4.211, 4.55, 21.858], [0.009, 1.338, 15.114], [9.46, 4.556, 21.856], [2.957, 8.049, 23.443], [2.297, 9.054, 17.06], [5.744, 0.906, 18.28], [9.464, 8.048, 21.858], [8.041, 10.38, 13.711], [2.953, 1.049, 23.44], [6.732, 1.051, 22.054], [3.885, 3.829, 15.875], [0.371, 9.798, 22.338], [5.622, 6.3, 22.342], [1.461, 9.927, 18.549], [9.318, 8.035, 19.664], [9.457, 1.055, 21.855], [1.486, 4.55, 22.053], [9.497, 9.802, 23.806], [9.495, 2.803, 23.807], [0.115, 9.896, 20.271], [9.499, 6.3, 23.813], [0.272, 8.912, 14.693], [0.048, 2.795, 20.218], [9.243, 10.18, 15.227], [9.325, 4.691, 19.648], [6.736, 4.552, 22.052], [6.827, 3.398, 14.009], [2.165, 3.604, 16.798], [5.714, 10.015, 15.69], [4.207, 1.05, 21.857], [7.058, 6.3, 23.87], [4.248, 9.801, 23.815], [2.667, 1.268, 18.638], [6.334, 2.84, 17.973], [8.203, 1.051, 23.439], [8.038, 2.685, 19.289], [4.248, 6.298, 23.811], [8.207, 8.049, 23.442], [1.491, 8.05, 22.052], [2.953, 4.548, 23.442], [7.055, 2.802, 23.869], [6.738, 8.049, 22.053], [5.618, 2.801, 22.341], [7.057, 9.799, 23.868], [9.236, 1.046, 19.718], [4.404, 5.67, 15.218], [5.619, 9.799, 22.342], [7.985, 1.127, 16.297], [3.064, 9.534, 19.717], [0.368, 2.8, 22.338], [0.05, 1.11, 18.15], [8.205, 4.551, 23.441], [1.482, 1.049, 22.051], [1.377, 2.84, 18.523], [0.37, 6.301, 22.342], [10.283, 4.177, 17.941], [4.498, 8.023, 19.641], [4.213, 8.056, 21.86], [4.245, 2.8, 23.81], [8.297, 6.336, 19.043], [7.142, 9.564, 11.583], [3.584, 5.646, 13.253], [5.682, 8.288, 18.029], [3.4, 9.355, 14.997], [1.462, 6.494, 17.248], [3.317, 6.538, 18.958], [6.368, 1.286, 14.562], [9.358, 2.981, 16.184], [5.505, 9.787, 20.313], [2.985, 3.643, 14.029], [1.188, 2.212, 13.538], [5.491, 6.312, 20.288], [5.214, 2.408, 16.131], [0.662, 8.795, 12.151], [7.595, 3.948, 16.91], [6.755, 6.329, 16.67], [8.264, 5.196, 12.629]]}, "structure_after_r2SCAN": {"cell_angstrom": [10.5, 10.5, 29.0], "elements": "O Si O Si O O O Si Si Si Si O O O O O O O Si O O O O O O O O Si Si O O O Si Si Si Si O O O O O Si O Si Si O O Si O O O Si Si Si O O Si O O O O O O O O O O Si Si O O Si O O O O Hf O Hf O Hf O O O O O O O Hf O O O O Hf O Hf Hf Hf Hf Hf O O O O O O O O Hf Hf O O O O O O O O Hf Hf O O Hf O Hf O O Hf O Hf O Hf O O Hf O Hf O Hf Hf O Hf O O O Ba Dy O Ba Ba O Dy Dy O O Dy O O O O Ba O", "tags": "111000110111011110001100110111010010110011110001111000000001000001000001122112111111121221121221221122221211112111222112122222222112112122121122111111111111111111", "positions_angstrom": [[10.547, 1.572, 11.868], [7.359, 3.857, 12.424], [6.34, 2.804, 9.389], [8.991, 2.382, 6.232], [5.299, 9.043, 7.131], [9.316, 6.219, 5.146], [5.305, 0.993, 12.207], [1.062, 8.877, 10.595], [4.609, 7.704, 7.714], [0.315, 4.614, 10.114], [5.925, 4.285, 9.986], [2.78, 0.679, 13.134], [9.418, 9.768, 7.493], [1.582, 10.166, 9.816], [7.071, 5.365, 9.571], [3.955, 9.576, 11.261], [4.444, 4.875, 9.536], [3.86, 3.095, 8.019], [1.38, 1.75, 6.591], [6.755, 5.609, 5.138], [9.997, 3.238, 9.963], [4.595, 7.825, 9.321], [10.026, 8.776, 5.145], [5.055, 3.831, 5.88], [8.079, 2.587, 11.741], [8.517, 1.084, 9.885], [8.08, 2.36, 7.586], [3.812, 8.033, 10.752], [0.316, 8.084, 13.43], [1.612, 7.162, 13.71], [10.437, 7.407, 7.344], [0.509, 5.113, 11.675], [5.292, 5.45, 5.812], [2.692, 6.386, 6.163], [2.593, 0.799, 9.296], [8.342, 5.941, 8.772], [4.412, 7.074, 11.858], [9.639, 6.996, 13.076], [0.071, 2.704, 6.504], [8.96, 0.892, 5.527], [1.839, 4.444, 9.545], [9.786, 5.392, 12.812], [9.814, 5.691, 9.424], [3.776, 0.647, 11.878], [9.948, 10.167, 5.995], [8.339, 5.241, 7.331], [8.464, 3.611, 5.313], [7.387, 1.673, 8.847], [10.198, 8.526, 9.805], [10.088, 4.378, 14.008], [5.96, 4.169, 11.607], [4.161, 2.634, 6.497], [5.199, 0.071, 7.646], [8.218, 5.172, 5.712], [0.951, 0.298, 5.993], [2.693, 2.35, 5.825], [10.4, 7.28, 5.713], [2.547, 5.174, 7.256], [3.906, 0.121, 8.624], [3.147, 1.557, 10.616], [8.208, 7.57, 8.612], [5.4, 6.366, 7.179], [3.919, 6.022, 5.129], [6.625, 0.3, 8.354], [1.715, 1.569, 8.154], [2.211, 7.717, 10.481], [4.995, 1.237, 6.52], [9.597, 8.398, 8.343], [3.162, 4.442, 8.584], [3.12, 7.67, 7.057], [1.366, 6.71, 5.311], [9.388, 2.071, 10.939], [1.96, 3.93, 18.869], [1.317, 9.849, 23.261], [1.318, 6.351, 23.265], [-0.402, 8.391, 17.656], [3.627, 4.88, 19.157], [1.316, 2.849, 23.261], [6.255, 9.89, 17.081], [7.741, 8.936, 16.106], [3.794, 0.892, 19.185], [4.717, 2.902, 19.477], [4.488, 4.504, 17.348], [-0.464, 6.263, 19.583], [7.697, 9.882, 18.703], [3.722, 4.601, 21.252], [-0.434, 1.522, 14.926], [8.972, 4.607, 21.25], [2.468, 8.1, 22.837], [2.056, 8.899, 16.775], [5.186, 1.036, 17.726], [8.976, 8.099, 21.252], [7.834, 10.506, 13.555], [2.465, 1.1, 22.834], [6.243, 1.102, 21.448], [3.527, 3.968, 15.486], [-0.118, 9.849, 21.732], [5.133, 6.351, 21.736], [1.007, 9.914, 18.052], [8.857, 8.046, 19.095], [8.969, 1.106, 21.249], [0.997, 4.601, 21.447], [9.009, 9.853, 23.2], [9.007, 2.854, 23.201], [-0.364, 9.9, 19.693], [9.01, 6.351, 23.207], [-0.119, 9.041, 14.611], [-0.404, 2.808, 19.578], [8.882, 10.348, 15.178], [8.781, 4.688, 18.986], [6.247, 4.602, 21.446], [7.176, 3.512, 13.966], [1.708, 3.321, 16.008], [5.402, 10.172, 15.265], [3.719, 1.101, 21.251], [6.57, 6.351, 23.264], [3.76, 9.852, 23.209], [2.197, 1.228, 17.985], [5.89, 2.951, 17.61], [7.714, 1.102, 22.833], [7.552, 2.7, 18.92], [3.76, 6.348, 23.205], [7.719, 8.1, 22.835], [1.002, 8.1, 21.445], [2.465, 4.599, 22.835], [6.566, 2.853, 23.262], [6.25, 8.1, 21.447], [5.129, 2.852, 21.735], [6.568, 9.85, 23.262], [8.778, 1.073, 19.173], [3.87, 5.854, 14.838], [5.13, 9.85, 21.736], [7.548, 1.288, 16.084], [2.517, 9.645, 19.367], [-0.12, 2.851, 21.732], [-0.417, 0.998, 17.597], [7.717, 4.602, 22.835], [0.994, 1.1, 21.445], [0.863, 2.772, 17.823], [-0.118, 6.352, 21.736], [9.87, 4.22, 17.332], [3.874, 8.083, 19.064], [3.724, 8.107, 21.254], [3.756, 2.85, 23.204], [7.802, 6.422, 18.472], [7.023, 9.63, 11.497], [3.009, 5.723, 12.891], [5.017, 8.351, 17.394], [3.359, 8.952, 14.817], [0.908, 6.485, 16.756], [2.683, 6.571, 18.526], [6.085, 1.384, 14.272], [8.758, 3.221, 15.588], [5.01, 9.83, 19.661], [2.873, 3.685, 13.55], [1.161, 2.209, 13.668], [4.961, 6.411, 19.668], [4.98, 2.681, 15.628], [0.613, 9.036, 12.118], [7.243, 4.2, 16.826], [6.341, 6.443, 16.253], [8.325, 5.132, 12.117]]}, "notes_on_the_results": {"known_limit": "Where our DFT code holds a lanthanide's 4f shell in the core, it uses pslibrary's PAW files with an added f projector. That projector was set by agreement with VASP, so a repeat in VASP isn't wholly independent. "}, "run_times": ["melt and quench of 2 cells with the learned potential PET-MAD, 64 runs (162 atoms): 2,044 to 5,319 s each on 4 vCPUs (AMD EPYC, Intel Xeon).", "r²SCAN relaxation in our DFT code, 128 runs (162 atoms): 120 to 1,355 s each on 16 vCPUs (AMD EPYC, Intel Xeon).", "HSE06 single point in our DFT code, 4 runs (162 atoms): 487 to 841 s each on 16 vCPUs (AMD EPYC)."]}